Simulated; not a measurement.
{"step": "RhCl(PF3)2* + H* → Rh(PF3)2* + HCl*", "face": "Rh(211)", "about": "Part of a network of reactions for the thermal atomic layer deposition of Rh on itself. The slab was cut from the crystal at rev-vdW-DF2's lattice (a = 3.811 Å), and is 8.4 Å thick, with its lowest 50% of atoms held. It has (111) terraces three atoms wide, between (100) steps. In rev-vdW-DF2's tests of this slab with Cl, CO and an adatom, a finer k-mesh than the energies' moved an energy of adsorption by up to 0.02 eV (1.3%), a wider cell (where the site was the same) by 0.006 eV (0.4%), and more held layers by 0.03 eV (1.7%), where the percentages are of those energies' mean size. The clean slab has no moment in rev-vdW-DF2, but r²SCAN+rVV10 has a magnetic state that is 2 meV an atom lower, which isn't used.", "method": "Plane-wave PAW DFT in our DFT code. rev-vdW-DF2 made the structures and vibrations, from starts that learned potentials proposed, and r²SCAN+rVV10, optB88-vdW and RPBE are single points on those structures. optB88-vdW is close kin to rev-vdW-DF2, so their agreement shows little, and RPBE has no dispersion, so it binds large fragments too weakly. A star marks what is adsorbed. Each fragment is alone in its cell on a clean face, where a film that grows is crowded and rough. Energies are electronic, with no zero-point energy unless they say so. The slab is Rh120, with its lowest 60 atoms held, in a cell of 1.78 nm² by 30 Å, with a dipole correction. Its k-mesh is 2×2 shifted for structures and 2×2 shifted for energies, which are extrapolated from a Gaussian smearing of 0.2 eV. Each energy had a search for lower electronic states. rev-vdW-DF2's also tested for a magnet, and the other methods have spin only where it found one. Wavenumbers are with the slab held still, so by the reduced mass the stretch of a bond to one of its atoms is too low, by up to about half where that atom is much the lighter. Reactants and products are each at their lowest found, and apart, from runs that aren't among those timed here. For a metal complex that any cycle doses, a whole silane, H2, O2, O3 and N2O, that is only among the forms in which it lands from the gas. Atoms count as bonded within 1.22 times the sum of their covalent radii plus 0.1 Å, and hollows of different stacking aren't told apart.", "search": "The learned potential PET-MAD began 36 scans and 80 guesses with the bonds half made, and refined the lowest. Another learned potential climbed from 32 copies of the lowest tops. A second search began from a low pose of RhCl(PF3)2* that DFT had relaxed. DFT tried 1 of the lowest paths, and a lower one may exist. Moves between sites and conformers are taken to be faster than the step. One calculator jumped between all these structures, which is the likely cause of any warning on its trajectory's energy.", "known_errors": ["Against 15 barriers of small molecules on Ru, Rh, Ir and NiAl, derived from measurements (three are those of functionals that match molecular beams, one of them RPBE), the mean absolute error was 0.41 eV (46% of the mean size) in rev-vdW-DF2, 0.50 (55%) in r²SCAN+rVV10, 0.35 (39%) in optB88-vdW and 0.16 (18%) in RPBE. On average rev-vdW-DF2 put the 7 from the gas 0.56 eV (77%) too low, the 5 splittings on the surface 0.29 eV (31%) too low and the 3 recombinations 0.28 eV (22%) too high. In rev-vdW-DF2, 29 differences between them of over 0.2 eV (0.87 on average) were 58% off, and 86% had the right sign. So rev-vdW-DF2 missed our pass mark (0.2 eV and 25%, with differences under 50% off and 85% right in sign). RPBE met it. Trends between faces are barely tested. No measured case had a halogen, a precursor or a large ligand, or was on Mo or a silicide.", "In all 26 whole reactions that were checked against tabulated enthalpies (of metal halides, carbonyls and RuO₄), all four methods put the way from the gaseous precursor to the film too far uphill, by a mean 1.6 to 1.9 eV a molecule (47% to 57% of the mean size). Their spread doesn't show this error, and how it's shared among the steps is unknown.", "A random 162 steps were searched again on PET-MAD alone, about three times as hard and from another seed. In rev-vdW-DF2 its top was over 0.1 eV lower (about 14% of a typical barrier) in 24, and that much higher in 11. Only 10 of the lower ones were converged saddles that lead to the products, and those were at most 0.5 eV lower.", "As a test of the program alone, VASP made r²SCAN+rVV10 single points on the same structures for 1099 steps of smaller fragments without spin. Its barriers differed from our DFT code's by a mean 0.004 eV (0.6% of their mean size), and by at most 0.03."], "outcome": "On the lowest proposed path DFT couldn't converge this step's saddle, so the barrier is only an estimate, which may be too high or too low. The top is no stationary point: DFT relaxed it with its reacting coordinates held where PET-MAD's path was highest, and with springs on any other bond within the adsorbate that was about to part. Its distances from the slab were held too, as a first relaxation slid away from that point or was otherwise unsound. ", "in_rev-vdW-DF2": {"apart": {"RhCl(PF3)2*": "Rh to 5 Rh; Cl to 3 Rh; P to 1 Rh", "H*": "H to 2 Rh", "Rh(PF3)2*": "Rh to 5 Rh"}, "at_the_top": {"bonds_to_the_slab_Å": {"Rh1–Rh(s)": [2.61, 2.62, 2.68, 2.68, 2.69], "P4–Rh(s)": [2.19]}, "own_bonds_Å": {"Rh1–P4": 2.71, "F3–P4": 1.59, "P4–F5": 1.58, "P4–F6": 1.59, "Rh1–P8": 2.13, "F7–P8": 1.59, "P8–F9": 1.58, "P8–F10": 1.58, "Cl2–H11": 1.31}, "bader_charge_e": -0.14, "bader_charges_e": {"Rh1": -0.09, "Cl2": -0.3, "F3": -0.79, "P4": 2.35, "F5": -0.8, "F6": -0.8, "F7": -0.81, "P8": 2.42, "F9": -0.79, "F10": -0.8}, "work_function_eV": {"clean": 5.14, "with_it": 5.51}, "d_band_centre_of_the_bonded_atoms_when_clean_eV": -1.76, "largest_move_of_a_slab_atom_Å": 0.11, "wavenumbers_cm-1": "280i 208i 36i 6i 21 33 37 52 60 63 67 94 109 125 157 177 191 197 201 278 321 344 347 355 480 497 758 765 772 792 814 828 2487", "structure_Å": "Rh1 0.00 0.00 0.82; Cl2 0.05 4.76 2.13; F3 -1.06 1.65 3.15; P4 -2.13 0.86 2.27; F5 -2.33 -0.40 3.21; F6 -3.39 1.66 2.82; F7 1.95 -2.35 1.96; P8 0.73 -1.38 2.28; F9 1.30 -0.83 3.65; F10 -0.23 -2.49 2.88; H11 -0.77 4.37 1.18; Rh(s) -0.21 1.35 -1.41; Rh(s) 0.35 -1.34 -1.39; Rh(s) 2.19 0.44 -0.65; Rh(s) -2.42 0.92 0.10; Rh(s) -1.87 -1.75 0.03"}}, "notes": ["HCl* has no energy, as it relaxed to Cl* + H*.", "Whatever has over nine atoms other than H is in a wider cell than the rest. Each energy is taken against its own cell's clean slab."], "doubts": ["Some of these results are doubtful; see the notes after them."], "notes_on_the_results": {"doubts": ["RhCl(PF3)2* is 0.16 eV higher in rev-vdW-DF2 in the lowest pose found with no bond past the usual limit.", "No minimum was found for HCl on this face, so the barrier leaves out the products. With HCl as a gas they lie 1.57 eV above the reactants in rev-vdW-DF2, and 0.31 eV above this top, so freeing it takes at least that much more."]}, "run_times": ["a search for a fragment's poses with the learned potential PET-MAD (130 atoms): 2,266 s on 16 vCPUs (AMD EPYC).", "a search for a step's saddles with the learned potential PET-MAD, 2 runs (131 atoms): 2,007 to 6,772 s each on 16 vCPUs (AMD EPYC, Intel Xeon).", "rev-vdW-DF2 search for a saddle and its ends in our DFT code, with the learned potential PET-MAD choosing the steps, 2 runs (131 atoms): 2,718 to 6,273 s each on 16 vCPUs (AMD EPYC, Intel Xeon).", "rev-vdW-DF2 relaxation of a slab in our DFT code (120 atoms): 124 s on 16 vCPUs (AMD EPYC).", "rev-vdW-DF2 single point on a slab in our DFT code, with a search for lower electronic states, 3 runs (120 to 131 atoms): 100 to 731 s each on 16 vCPUs (AMD EPYC).", "r²SCAN+rVV10 single point on a slab in our DFT code, with a search for lower electronic states, 2 runs (120 to 131 atoms): 256 to 357 s each on 16 vCPUs (AMD EPYC).", "optB88-vdW single point on a slab in our DFT code, with a search for lower electronic states, 2 runs (120 to 131 atoms): 78 to 159 s each on 16 vCPUs (AMD EPYC, Intel Xeon).", "RPBE single point on a slab in our DFT code, with a search for lower electronic states, 2 runs (120 to 131 atoms): 68 to 166 s each on 16 vCPUs (AMD EPYC, Intel Xeon).", "searches for saddles and their ends with a learned potential, and not DFT (131 atoms): 50 s on one shared H100.", "rev-vdW-DF2 relaxation of a held top in our DFT code, with the learned potential PET-MAD choosing the steps, 2 runs (131 atoms): 342 to 1,329 s each on 16 vCPUs (AMD EPYC, Intel Xeon).", "rev-vdW-DF2 force constants of an adsorbate by finite differences in our DFT code, 2 runs (131 atoms): 1,755 to 2,376 s each on 16 vCPUs (AMD EPYC, Intel Xeon)."]}